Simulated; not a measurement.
{"formula": "Sr2MgTeO6", "space_group": "C2/m", "property": "point defect", "of": {"defect": "interstitial H"}, "method": {"name": "HSE06 supercell at one k-point, with the atoms held where r²SCAN left them after a search in PBEsol, and corrected for its size", "program": "VASP 6.6.1, with our DFT code for the band gap and the permittivities, and pydefect 0.10.1 for the correction", "known_error": "This sort of defect wasn't checked systematically, but donors' levels deeper than 0.1 eV were 0.3 eV from measured ones on average, and anion vacancies' 0.5 eV."}, "notes": ["Charges from +1 to −1 were calculated, in a supercell of 60 atoms whose images lie 9.7 Å apart. There, at one mean-value k-point, away from Γ, VASP relaxed twelve defect structures with PBEsol, and then, with r²SCAN, the best at each charge that the defect held. A relaxation stops, often at its first step in the second functional, once it is predicted to gain under 4 meV more in the first or 8 meV in the second, and that gain is counted. One that runs out of steps may have up to 50 meV left. The size correction (after Kumagai and Oba) uses a static permittivity of 12.9 to 15.8 by axis.", "VASP then ran HSE06 on three of the defect's structures and on the perfect cell, with the atoms held. Those are the states that were stable in r²SCAN or might become so, and the hybrid hasn't tested any other charge. The valence-band top is the perfect cell's highest level, moved by r²SCAN's step from its k-point to the true top, and the gap of 4.6 eV is HSE06's by our DFT code. These values leave out spin–orbit coupling, which hardly changes the ground state's gap.", "Only its likeliest places were calculated, so a lower one may have been missed. Only the nearest neighbours are listed, so longer bonds may be left out.", "The remaining notes are on the crystal's structure and ground state.", "The gap in r²SCAN is typically 20 to 30% too narrow, by our tests."], "caution": "Some of these results are doubtful; see the notes after them.", "values": {"host_band_gap_eV": 4.58, "stable_charges": null, "transition_levels": [{"charges": "+1/-1", "above_valence_band_eV": null, "below_conduction_band_eV": null}]}, "structure": {"cell": {"a": 9.694, "b": 5.596, "c": 5.63, "beta": 125.43}, "sites": [["Sr", "4i", 0.2499, 0, 0.7481], ["Mg", "2a", 0, 0, 0], ["Te", "2d", 0, 0.5, 0.5], ["O", "4i", 0.2594, 0, 0.2133], ["O", "8j", 0.024, 0.2584, 0.2842]], "relaxed_in": "r²SCAN", "starting_structure": "a calculated one from the Materials Project"}, "ground_state": {"method": "r²SCAN", "program": "our DFT code", "energy_above_hull_meV_per_atom": 0, "magnetic_order": "none"}, "notes_on_the_results": {"notes": ["As the Fermi level rises through the gap, the defect's charge seems to go from +1 to −1. (+1/−1) isn't settled: at a charge of 0, the study in r²SCAN, with self-interaction taken out, traps its electron, and the hybrid binds it less than that study does, and by under 0.6 eV if at all, on a structure from that study. Whatever that state's energy, the charges +1 and −1 cross 3.90 eV above the valence-band top and 0.68 eV below the conduction-band bottom, so the donor level is at least that deep. The charge of −1 may not be stable at all, since the state at a charge of 0 may lie lower.", "Counting from the valence-band top, the study from r²SCAN's energies, in the same gap, has (+1/0) at 3.45 eV. That study's energy at a charge of 0 isn't plain r²SCAN's, whose self-interaction tends to spread a carrier. The trapped electron's energy is taken from its orbital, as calculated in the same structure without that carrier. Not all of that study's levels are settled.", "At a charge of +1, it has 1 O at 1.01 Å. At a charge of −1, it has 1 O at 0.96 Å.", "With self-interaction taken out, the study in r²SCAN traps an electron 1.13 eV from the conduction-band bottom, at a charge of 0. Methods can differ by half an eV or more on such a carrier, even on one structure.", "These further numbers aren't settled. A state at a charge of 0 isn't counted, since a carrier is bound less than in r²SCAN with its self-interaction taken out. If it is counted, then by HSE06's own states, at +1, 0 and −1, the metastable (+1/0) lies 0.47 eV below the conduction-band bottom.", "No starting structure put a second electron into the first one's distortion, so a state with two may lie lower than any here, which would deepen its level or add one.", "HSE06 often makes so wide a gap too narrow, by a few tenths of an eV or, in the widest, by over 2 eV, so levels may lie further from one edge or both than is given, and one just inside the true gap may be missed."]}, "run_times": {"this_property": ["Our DFT code, r²SCAN single point (10 atoms, 4×4×4 k-mesh): 4 s on 4 vCPUs (Intel Xeon 6975P-C).", "Our DFT code, HSE06 single point with band energies (10 atoms, 48 k-points, bands at 2 k-points): 35 s on 16 vCPUs (AMD EPYC).", "Our DFT code, r²SCAN single point with band energies (10 atoms, 162 k-points, bands at 4 k-points): 7 s on 4 vCPUs (AMD EPYC).", "Our DFT code, r²SCAN DFPT Γ-point phonons, permittivity and Born charges with their ground state (10 atoms, 4×4×4 k-mesh, further k-points of its own for the field's response): 88 s on 4 vCPUs (Intel Xeon Platinum 8488C).", "pydefect, finite-size charge corrections, 18 runs: 2 to 5 s each on 4 vCPUs, summing to 49 s.", "Its runs, timed or not, include those on the perfect crystal, and the semilocal search for the defect's structures."]}}